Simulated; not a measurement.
{"formula": "Mn3Fe2Sn(PO4)6", "space_group": "P1", "property": "Bader charges", "method": {"name": "r²SCAN+U (U = 1.7 eV on Mn and 2.5 eV on Fe), with Bader's analysis of the density", "program": "our DFT code", "known_error": "In our tests on over 100 crystals, our DFT code's and VASP's mean charges of an element differed by 0.01 e in the median, and by about 0.3 e at most, in perchlorates, where our DFT code's match a calculation with all the electrons."}, "notes": ["Sites are numbered by element in the order of the structure's list, and are given only where an element's atoms differ by 0.05 e or more.", "A Bader charge is not an oxidation state: in a salt it's usually smaller, and in an alloy it also counts how the atoms share the space.", "Our own script averages the atoms' charges, and gives any maximum of the density on a bond between two like atoms of a non-metal or metalloid to those atoms.", "The values leave out spin–orbit coupling.", "The remaining notes are on the crystal's structure and ground state.", "In our tests on oxides, the gap in r²SCAN with a U missed measured ones by 0.5 eV on average, and was about as often too wide as too narrow.", "r²SCAN+U can choose the wrong magnetic order, or give one to a crystal that really has none.", "With a U, an order of the d orbitals can distort a crystal far more than it really does."], "caution": "The crystal's structure or ground state is in some doubt; see the notes after the results.", "values": {"mean_charges_e": {"Mn": 2.04, "Fe": 1.58, "Sn": 2.75, "P": 3.9, "O": -1.48}, "charges_of_unlike_sites_e": {"Mn1": 1.98, "Mn2": 2.15, "Mn3": 1.98, "O1": -1.54, "O2": -1.41, "O3": -1.47, "O4": -1.42, "O5": -1.48, "O6": -1.46, "O7": -1.41, "O8": -1.54, "O9": -1.43, "O10": -1.48, "O11": -1.41, "O12": -1.49, "O13": -1.48, "O14": -1.5, "O15": -1.53, "O16": -1.51, "O17": -1.49, "O18": -1.48, "O19": -1.5, "O20": -1.5, "O21": -1.48, "O22": -1.53, "O23": -1.49, "O24": -1.41}, "mean_basin_volumes_Å3": {"Mn": 7.3, "Fe": 11.2, "Sn": 9.6, "P": 2.8, "O": 15.1}}, "structure": {"cell": {"a": 8.415, "b": 8.421, "c": 8.567, "alpha": 118.83, "beta": 91.11, "gamma": 119.28}, "sites": [["Mn", "1a", 0, 0, 0], ["Mn", "1a", 0.2066, 0.5685, 0.7865], ["Mn", "1a", 0.4878, 0.9919, 0.5016], ["Fe", "1a", 0.3553, 0.2852, 0.6463], ["Fe", "1a", 0.8517, 0.2703, 0.1368], ["Sn", "1a", 0.708, 0.5683, 0.2863], ["P", "1a", 0.1024, 0.779, 0.5989], ["P", "1a", 0.3007, 0.4837, 0.0912], ["P", "1a", 0.3891, 0.065, 0.1806], ["P", "1a", 0.5964, 0.7832, 0.6908], ["P", "1a", 0.8154, 0.5042, 0.8973], ["P", "1a", 0.8917, 0.0899, 0.4058], ["O", "1a", 0.0303, 0.8888, 0.742], ["O", "1a", 0.0938, 0.2675, 0.5678], ["O", "1a", 0.1045, 0.2952, 0.0673], ["O", "1a", 0.1674, 0.6575, 0.639], ["O", "1a", 0.2423, 0.1096, 0.1489], ["O", "1a", 0.2662, 0.959, 0.5805], ["O", "1a", 0.2836, 0.4568, 0.897], ["O", "1a", 0.3394, 0.6947, 0.2505], ["O", "1a", 0.346, 0.845, 0.0178], ["O", "1a", 0.4041, 0.0932, 0.3733], ["O", "1a", 0.4316, 0.6047, 0.7117], ["O", "1a", 0.4618, 0.451, 0.1122], ["O", "1a", 0.54, 0.9124, 0.6589], ["O", "1a", 0.5915, 0.2435, 0.1983], ["O", "1a", 0.6173, 0.3444, 0.743], ["O", "1a", 0.6423, 0.6481, 0.526], ["O", "1a", 0.7324, 0.1038, 0.474], ["O", "1a", 0.7629, 0.9519, 0.8809], ["O", "1a", 0.8007, 0.4548, 0.0533], ["O", "1a", 0.8674, 0.8738, 0.3465], ["O", "1a", 0.8712, 0.7364, 0.9847], ["O", "1a", 0.9038, 0.1278, 0.2485], ["O", "1a", 0.9424, 0.5938, 0.3997], ["O", "1a", 0.9697, 0.4713, 0.8256]], "relaxed_in": "r²SCAN+U (U = 1.7 eV on Mn and 2.5 eV on Fe)", "starting_structure": "a calculated one from the Alexandria database"}, "ground_state": {"method": "r²SCAN+U", "program": "our DFT code", "energy_above_hull_meV_per_atom": 70, "magnetic_order": "ferrimagnetic", "kind_of_order_is_decided_in_this_method": false}, "notes_on_the_results": {"notes": ["The remaining notes are on the crystal's structure and ground state.", "The crystal's relaxation began in space group R3 with 36 atoms in the primitive cell, and didn't keep that symmetry.", "The magnetic order is undecided, since the lowest states are too close to rank with confidence."]}, "run_times": {"this_property": ["Our DFT code, r²SCAN+U single point with Bader charges (36 atoms, 120 k-points, spin-polarised): 5.6 min on 16 vCPUs (AMD EPYC)."]}}